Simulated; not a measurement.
{"formula": "CoTi4S8", "space_group": "C2/m", "property": "vacancy", "of": {"defect": "Co vacancy", "charge": 0}, "method": {"name": "r²SCAN supercell, relaxed in a fixed cell", "program": "dft", "known_error": "In 25 pure metals the vacancy's energy was 0.3 eV from the measured one on average and up to 1.1 eV off; no alloy or metallic compound was checked, and of magnetic compounds only two oxides, whose O vacancies were 0.3 and 0.9 eV too high."}, "notes": ["It is in a ferromagnetic supercell of 52 atoms that repeats every 10.7 Å.", "In the compound the chemical potential of Co is at most its element's, and wherever it is lower, the vacancy costs less by as much.", "The remaining notes are on the crystal's structure and ground state.", "Without a U, r²SCAN can turn an insulating sulfide or selenide with moments into a metal, as r²SCAN did GaV₄S₈ in our tests, though most such metals had no gap in HSE06 either.", "r²SCAN can give a metal moments that are too large, or that the real one lacks, and can choose the wrong order."], "caution": "The crystal's structure or ground state is in some doubt; see the notes after the results.", "structure": {"cell": {"a": 11.382, "b": 6.829, "c": 8.179, "beta": 133.77}, "sites": [["Co", "2a", 0, 0, 0], ["Ti", "4h", 0, 0.258, 0.5], ["Ti", "4i", 0.2565, 0, 0.005], ["S", "4i", 0.0359, 0, 0.3289], ["S", "4i", 0.4562, 0, 0.666], ["S", "8j", 0.2067, 0.2464, 0.1669]], "relaxed_in": "r²SCAN", "starting_structure": "a calculated one from the Materials Project"}, "values": {"formation_energy_with_its_atom_put_in_its_element_eV": 0.67, "the_same_with_no_atom_moved_eV": 0.79, "element_as": "ferromagnetic fcc Co (space group Fm-3m, lower in r²SCAN than its usual form)", "change_of_net_moment_muB": -1.2}, "ground_state": {"method": "r²SCAN", "program": "dft", "energy_above_hull_meV_per_atom": 0, "magnetic_order": "ferromagnetic", "kind_of_order_is_decided_in_this_method": false}, "notes_on_the_results": {"notes": ["Relaxing moves the nearest atoms: 6 S by 0.03 Å outwards.", "A learned potential (PET-OMat) gave DFT its first guess, and found no other low minimum by pushing the atoms around this vacancy.", "The remaining notes are on the crystal's structure and ground state.", "The magnetic order is undecided, since the lowest states are too close to rank with confidence."]}, "run_times": {"this_property": ["The learned potential PET-OMat, relaxations of a supercell with a vacancy (51 atoms, 1 defect position): 23 s on 16 vCPUs (AMD EPYC).", "r²SCAN relaxation in a fixed cell, 2 runs (16 k-points, spin-polarised): 32 s (51 atoms, 5 steps) and 38 s (52 atoms, 4 steps) on 16 vCPUs.", "r²SCAN single point, 3 runs (spin-polarised): from 22 s (51 atoms, 16 k-points) to 2.5 min (51 atoms, 180 k-points) on 16 vCPUs (AMD EPYC), summing to 4.3 min.", "r²SCAN single point (13 atoms, 4×4×4 k-mesh, spin-polarised): 17 s on 4 vCPUs (AMD EPYC).", "Together these used 96 vCPU-minutes.", "Its runs, timed or not, include those on the perfect crystal, but not any shared ones behind its element's energy."]}}